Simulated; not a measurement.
{"formula": "ZnInGaO4", "space_group": "Cmcm", "property": "point defect", "of": {"defect": "F on O's site", "site": ["O", "8f", 0, 0.2367, 0.5119]}, "method": {"name": "r²SCAN supercell at one k-point, searched from several starting structures in PBEsol, corrected for its size, and set against HSE06's band edges", "program": "VASP 6.6.1, with our DFT code for the band edges and the permittivity, and pydefect 0.10.1 for the correction", "known_error": "Twenty donors' levels were 0.15 eV from measured ones on average, but the seven deeper than 0.1 eV were 0.4 off and the worst 1.4; formation energies were 0.5 eV off for Schottky and Frenkel pairs, nearly all in halides, and a like calculation of neutral oxygen vacancies was 0.8 eV off."}, "notes": ["Charges from +1 to −1 were calculated, in a supercell of 84 atoms whose images lie 9.8 Å apart. There, at one mean-value k-point, away from Γ, VASP relaxed nine defect structures with PBEsol, and then, with r²SCAN, the best at each charge that the defect held. A relaxation stops, often at its first step in the second functional, once it is predicted to gain under 4 meV more in the first or 8 meV in the second, and that gain is counted. One that runs out of steps may have up to 50 meV left. The size correction (after Kumagai and Oba) uses a static permittivity of 9 to 23 by axis. Of two sites it is on the one that is lowest at a charge of +1, by 0.09 eV in PBEsol. Its other charges were started only there, and on another site its levels may differ.", "The remaining notes are on the crystal's structure and ground state.", "The gap of an oxide of Zn, Cd, In or tetravalent Sn in r²SCAN is often half the real one."], "caution": "Some of these results are doubtful; see the notes after them.", "values": {"host_band_gap_eV": 2.74, "stable_charges": [1, 0], "transition_levels": [{"charges": "+1/0", "above_valence_band_eV": 2.72, "below_conduction_band_eV": 0.02, "kind": "shallow donor"}], "formation_energy_with_fermi_level_at_valence_band_top_eV": {"+1": -2.24, "0": 0.48}, "formation_energy_with_fermi_level_in_mid_gap_eV": -0.87, "growth_for_these_energies": {"favours_the_defect": "most", "chemical_potentials_from_elements_at_0_K_eV": {"F": -3.82, "O": -3.07}, "in_equilibrium_with": ["the phases into which the crystal would decompose, in its place", "solid ZnO from the Materials Project", "solid ZnGa₂O₄ from the Materials Project", "solid InO from Alexandria", "solid InOF from the Materials Project"]}}, "structure": {"cell": {"a": 5.797, "b": 8.96, "c": 6.419}, "sites": [["Zn", "4c", 0, 0.3383, 0.25], ["In", "4a", 0, 0, 0], ["Ga", "4c", 0, 0.6536, 0.25], ["O", "8f", 0, 0.2367, 0.5119], ["O", "8g", 0.2389, 0.5086, 0.25]], "relaxed_in": "r²SCAN", "starting_structure": "a calculated one from the Alexandria database"}, "ground_state": {"method": "r²SCAN", "program": "our DFT code", "energy_above_hull_meV_per_atom": 62, "magnetic_order": "none"}, "notes_on_the_results": {"notes": ["Aligned by the mean electrostatic potential, HSE06's valence-band top lies 0.87 eV below r²SCAN's, and its conduction-band bottom 0.28 eV above r²SCAN's, whose gap is 1.59 eV with the supercell's settings. Unless it is said below, a deep level stays put while those edges move, so its depth changes by that edge's shift.", "The level (+1/0) is shallow: no deeper state of its electron was found by a search that began in PBEsol, and a hydrogen-like model with a calculated band mass of 0.22 free-electron masses binds it by roughly 0.021 eV.", "At a charge of +1, it has 1 Ga at 1.92 Å, 1 Zn at 2.09 Å and 1 In at 2.32 Å, where O had 1 Ga at 1.82 Å, 1 Zn at 1.91 Å and 1 In at 2.12 Å.", "These energies put the crystal 62 meV per atom above its competing phases of other formulas, so it is taken as level with them, which narrows the chemical potentials' range or fixes them.", "At a charge of −1 the extra electrons spread widely from each of the search's usual starting structures that settled in PBEsol, whose conduction band lies too low. So four distorted starting structures were relaxed again at a k-point where that band lies 0.96 eV higher. None gave a settled structure with those electrons localised in the gap. A DX centre isn't ruled out.", "F₂ and O₂ are taken as no richer than at 1000 K and 1 bar, and all else is at 0 K. With the Fermi level less than 2.24 eV above the valence-band top its energy is below zero, so it would form until it had pushed the Fermi level back. No growth is in equilibrium with so unstable a crystal. Its own atoms' chemical potentials are on average 0.06 eV higher than those that are used, and one element's may be several times that, which would shift the formation energies, but not the levels.", "Only the nearest neighbours are listed, so longer bonds may be left out. HSE06 often makes so wide a gap too narrow, by a few tenths of an eV or, in the widest, by over 2 eV, so levels may lie further from one edge or both than is given, and one just inside the true gap may be missed. The edges' error also passes into the formation energies of charged states, and of those with a shallow or localised carrier.", "The remaining notes are on the crystal's structure and ground state.", "Another structure of this formula, one from the Materials Project in space group R3m, lies 40 meV per atom below the crystal."]}, "run_times": {"this_property": ["Our DFT code, r²SCAN single point (14 atoms, 60 k-points): 9 s on 4 vCPUs (AMD EPYC).", "Our DFT code, HSE06 single point (14 atoms, 64 k-points): 37 s on 16 vCPUs (AMD EPYC).", "Our DFT code, r²SCAN single point with band energies (14 atoms, 180 k-points, bands at 4 k-points): 11 s on 4 vCPUs (AMD EPYC).", "Our DFT code, r²SCAN DFPT Γ-point phonons, permittivity and Born charges with their ground state (14 atoms, 96 k-points, further k-points of its own for the field's response): 45 s on 16 vCPUs (AMD EPYC).", "pydefect, finite-size charge corrections, 8 runs: 3 to 4 s each on 4 vCPUs (AMD EPYC), summing to 29 s.", "Its runs, timed or not, include those on the perfect crystal, and any on an element, but not those behind its hull of competing phases."]}}